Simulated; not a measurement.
{"formula": "ScMgPt2", "space_group": "P4/mmm", "property": "Bader charges", "method": {"name": "r²SCAN, with Bader's analysis of the density", "program": "our DFT code", "known_error": "In our tests on over 100 crystals, our DFT code's and VASP's mean charges of an element differed by 0.01 e in the median, and by about 0.3 e at most, in perchlorates, where our DFT code's match a calculation with all the electrons."}, "notes": ["A Bader charge is not an oxidation state: in a salt it's usually smaller, and in an alloy it also counts how the atoms share the space.", "Our own script averages the atoms' charges, and gives any maximum of the density on a bond between two like atoms of a non-metal or metalloid to those atoms.", "Electrons between the atoms, as in an electride, count as an atom's unless the density has a maximum there.", "The values leave out spin–orbit coupling."], "values": {"mean_charges_e": {"Sc": 1.68, "Mg": 1.61, "Pt": -1.65}, "mean_basin_volumes_Å3": {"Sc": 9.8, "Mg": 5.3, "Pt": 25.7}}, "structure": {"cell": {"a": 3.338, "c": 5.963}, "sites": [["Sc", "1a", 0, 0, 0], ["Mg", "1b", 0, 0, 0.5], ["Pt", "2h", 0.5, 0.5, 0.2544]], "relaxed_in": "r²SCAN", "starting_structure": "a calculated one from the Open Quantum Materials Database"}, "ground_state": {"method": "r²SCAN", "program": "our DFT code", "energy_above_hull_meV_per_atom": 0, "magnetic_order": "none"}, "run_times": {"this_property": ["Our DFT code, r²SCAN single point with Bader charges (4 atoms, 3,150 k-points): 21 s on 4 vCPUs (AMD EPYC)."]}}